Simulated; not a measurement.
{"material": "amorphous Zr₆₁Hf₃₉ oxide", "nominal_atomic_percent": {"Hf": 13.0, "O": 66.67, "Zr": 20.33}, "how_its_cells_were_made": "The learned potential PET-MAD-S 1.6 cooled 6 melts of about 100 atoms (starting temperature 4300 to 4400 K) at 94 to 96 K/ps, with its pressure corrected to DFT's, to 45% of their starting temperature, and then to 300 K in a few ps. VASP, in r²SCAN+rVV10 without spin, then relaxed each glass's atoms and volume at 0 K. Springs kept the hot anions from pairing. So fast a quench leaves more disorder than a real glass has, and the composition may really crystallise or unmix.", "cell": "Number 2 of 6. One cell's values scatter about the glass's.", "atoms_in_the_cell": {"Hf": 13, "O": 66, "Zr": 20}, "structure": {"method": "A learned potential's quench, last relaxed in r²SCAN+rVV10 by our DFT code.", "cubic_cell_side_angstrom": 10.611, "positions_angstrom": {"Hf": [[9.58, 1.04, 1.77], [0.71, 8.03, 1.39], [0.21, 10.06, 9.45], [1.6, 5.56, 9.41], [4.48, 5.26, 7.93], [4.59, 1.49, 5.28], [10.13, 7.73, 6.67], [5.48, 2.0, 2.12], [10.24, 1.48, 6.23], [3.02, 0.13, 0.1], [0.22, 4.59, 6.63], [10.26, 9.69, 4.19], [7.04, 3.09, 7.0]], "O": [[4.6, 3.39, 8.79], [9.7, 6.97, 2.4], [0.88, 1.7, 2.71], [10.13, 1.06, 8.24], [1.03, 0.35, 5.21], [9.5, 10.07, 6.2], [7.33, 2.17, 8.86], [8.51, 4.66, 2.94], [1.25, 8.1, 5.34], [7.15, 10.0, 8.13], [0.75, 3.56, 9.46], [3.44, 1.23, 6.92], [3.85, 8.79, 7.32], [4.0, 5.26, 3.35], [9.69, 5.91, 5.61], [9.87, 8.64, 10.54], [0.69, 8.97, 7.81], [3.04, 2.34, 4.27], [3.63, 9.84, 1.9], [6.06, 1.29, 6.57], [5.69, 7.1, 7.94], [8.23, 4.26, 10.18], [7.44, 4.24, 5.32], [3.32, 1.67, 1.77], [1.59, 5.11, 5.06], [0.4, 6.17, 7.85], [1.27, 9.37, 2.96], [6.68, 9.92, 1.35], [7.67, 1.99, 2.19], [6.31, 9.32, 5.13], [0.96, 4.29, 2.27], [8.24, 1.77, 5.88], [6.51, 6.53, 5.08], [6.82, 8.3, 10.01], [1.17, 2.72, 6.68], [9.52, 9.62, 2.21], [9.94, 2.93, 0.86], [9.1, 8.18, 4.81], [9.31, 0.9, 3.86], [1.83, 9.03, 10.6], [4.68, 10.01, 9.82], [2.53, 4.56, 7.79], [5.23, 0.51, 3.47], [7.04, 7.7, 2.79], [2.72, 4.63, 0.33], [8.2, 6.48, 0.39], [0.4, 6.21, 0.25], [5.4, 3.96, 1.4], [2.9, 2.08, 10.11], [8.78, 0.62, 10.47], [6.66, 4.77, 8.1], [4.22, 7.93, 4.14], [10.15, 3.22, 4.86], [5.44, 5.68, 10.07], [9.25, 3.54, 7.51], [5.0, 3.65, 6.32], [3.48, 10.33, 5.01], [3.27, 6.65, 9.14], [8.53, 7.45, 7.78], [2.07, 0.24, 8.7], [5.88, 2.9, 3.96], [4.69, 7.6, 1.09], [2.2, 6.88, 2.29], [4.09, 6.09, 6.0], [5.76, 1.69, 0.16], [0.78, 0.8, 0.38]], "Zr": [[5.36, 9.07, 2.78], [4.09, 5.66, 1.34], [7.47, 6.47, 9.08], [8.34, 6.44, 4.12], [4.76, 7.99, 9.66], [9.35, 2.59, 9.42], [7.48, 10.42, 6.31], [2.36, 9.96, 6.81], [8.12, 8.34, 1.2], [5.17, 7.92, 6.02], [1.54, 2.83, 0.84], [2.55, 0.37, 3.31], [5.4, 4.84, 4.77], [6.77, 0.11, 9.94], [6.15, 3.65, 10.07], [1.36, 3.41, 3.97], [2.5, 6.81, 4.26], [8.18, 2.86, 3.99], [2.67, 2.51, 8.21], [9.51, 5.11, 1.19]]}}, "density": {"method": "The volume that VASP's r²SCAN+rVV10 gave after the learned potential's quench.", "known_error": "It was 4% from the measured density (root mean square) in 45 oxide glasses and dense films.", "g_per_cm3": 7.23}, "thermal_conductivity": {"method": "Calculated by the harmonic theory of Allen and Feldman, in r²SCAN+rVV10 without spin, by our plane-wave PAW DFT code. That relaxed the cell's atoms again at its volume, to 0.003 eV/Å, and found its force constants by perturbation theory, at 500 eV and Γ. They were interpolated to 4×4×4 wavevectors, with the long-ranged forces of the Born charges. A mode's diffusivity sums its couplings to the others by the heat flux, and we gave that sum's delta function a Gaussian's standard deviation of 1.2 meV, which is four spacings of the lower half of the modes. The modes have Bose–Einstein statistics, and the structure is frozen at every temperature. Anharmonicity, the long free paths of sound waves, any electrons' heat and a film's interfaces are left out.", "known_error": "It usually reads low, and it failed its check on films. For about 55 bulk oxide glasses at room temperature, it gave a median 0.8 of the measured value, and 0.65 to 1.1 for eight in ten. About a quarter of those were measured as diffusivities, which we multiplied by our own heat capacities. For 19 oxide and nitride films the median was 0.8 too, but that range was 0.5 to 1.6, and it predicted the changes between one laboratory's films no better than assuming none. In–Zn and In–Ga–Zn oxides read 0.45 to 0.75, and no oxide of Hf or Zr could be checked. Other temperatures are nearly unchecked, and the cold values can be much lower still, as Si₃N₄'s was at 100 K.", "cautions": ["Some of these results are doubtful; see the notes after them."], "at_300_k_w_per_m_k": 0.963, "along_x_y_and_z_at_300_k_w_per_m_k": [0.907, 0.965, 1.02], "by_temperature_w_per_m_k": {"100 K": 0.453, "150 K": 0.647, "200 K": 0.791, "250 K": 0.892, "300 K": 0.963, "400 K": 1.05, "500 K": 1.1, "600 K": 1.13}, "notes_on_the_results": {"cautions": ["In this cell, some interpolated modes away from Γ are imaginary, and are left out."]}}, "dielectric_response": {"method": "Perturbation theory in r²SCAN+rVV10 by our DFT code, on a shifted 2×2×2 mesh, with the ions' part from the harmonic modes at Γ. One soft mode can dominate that part in a cell.", "known_error": "These weren't themselves checked against measurements. In 356 oxide cells both constants were a median 2% above those of a method in VASP, whose static constant erred by about 25% against measured oxides. That one was 1.6 to 1.8 times too high for five of nine films with much La or Zr, and only 0.4 to 0.6 of the four highest measured constants, those of Nb₂O₅, SrTa₂O₆, LaLuO₃ and a bismuth borate.", "electronic_dielectric_constant": 4.73, "static_dielectric_constant": 25.6, "mean_born_charges_e": {"Hf": 5.14, "O": -2.58, "Zr": 5.17}}, "run_times": ["r²SCAN+rVV10 relaxation, perturbation theory with a field and Allen–Feldman sums in our DFT code (99 atoms): 629 s on 16 vCPUs (AMD EPYC)."]}